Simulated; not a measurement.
{"formula": "Sc6CO3N2", "space_group": "C2/m", "property": "orbital make-up of the electronic states", "method": {"name": "r²SCAN, with Löwdin's projections of the states", "program": "our DFT code", "known_error": "In our tests on 61 crystals, our DFT code and VASP agreed within 0.05 eV on a centre and 1 point on a share nine times in ten, but another choice of orbitals often changes a share by 10 to 60% of itself, and typically moves a centre by 0.1 eV, or by 0.3 for an early metal's d and 0.7 for a metal's p."}, "notes": ["Our DFT code projects the states on free atoms' orbitals, made orthogonal by Löwdin's method, and our own script averages over energy, so counts and shares are approximate.", "A shell's centre is the mean energy of the middle 80% of its filled states, over all its element's atoms, and its marks are the means around their 10% and 90% points. Its count includes its share of the bonds, so a formally empty shell has one too.", "What a shell has below the lowest energy that is counted, as in the 2s bands of N, O and F, is left out, so its count can be short.", "Energies are from the Fermi level, and states are counted down to −12 eV. A shell may have gaps between its marks, so its centre is a mean and needn't be a level. Weight in a distant band can pull a mark far out, and the centre too.", "Densities of states are of both spins, and are converged to about 5%, except beside narrow peaks and in dips. Those at the Fermi level are averaged over about 0.1 eV, so beside a steep edge they take in its tail.", "The rest of the states lies in shells that aren't named, such as most elements' outer s, or in no orbital, as between the atoms. Most metals' empty p shells aren't projected on, so their neighbours' counts and shares take in part of that weight.", "The d shell of Sc is wide enough to take in part of the neighbours' states, so its weight in the filled states and at the Fermi level can be too high."], "values": {"filled_shells": {"Sc 3d": {"electrons_per_atom": 1.6, "centre_eV": -4.13, "lower_mark_eV": -7.4, "upper_mark_eV": -0.6}, "C 2p": {"electrons_per_atom": 3.5, "centre_eV": -2.89, "lower_mark_eV": -4.3, "upper_mark_eV": -2.6}, "O 2p": {"electrons_per_atom": 5.0, "centre_eV": -6.52, "lower_mark_eV": -7.3, "upper_mark_eV": -5.3}, "N 2p": {"electrons_per_atom": 4.2, "centre_eV": -4.47, "lower_mark_eV": -5.5, "upper_mark_eV": -3.7}}, "states_at_the_fermi_level_per_eV_per_atom": 0.22, "mean_states_per_eV_per_atom_in_ranges_from_the_fermi_level": {"−1.5 to 0 eV": 0.11, "−0.3 to 0 eV": 0.19, "0 to 0.3 eV": 0.26, "0 to 1.5 eV": 0.34}, "shares_at_the_fermi_level_percent": {"Sc 3d": 88, "O 2p": 5, "N 2p": 3, "C 2p": 2, "the rest": 2}, "states_at_the_fermi_level_per_eV_per_atom_of_its_element": {"Sc 3d": 0.38, "C 2p": 0.054, "O 2p": 0.044, "N 2p": 0.038}}, "structure": {"cell": {"a": 5.509, "b": 9.544, "c": 5.518, "beta": 109.42}, "sites": [["Sc", "4i", 0.2533, 0, 0.7605], ["Sc", "8j", 0.2462, 0.1665, 0.2391], ["C", "2a", 0, 0, 0], ["O", "2d", 0, 0.5, 0.5], ["O", "4h", 0, 0.167, 0.5], ["N", "4g", 0, 0.3334, 0]], "relaxed_in": "r²SCAN", "starting_structure": "a calculated one from the Alexandria database"}, "ground_state": {"method": "r²SCAN", "program": "our DFT code", "energy_above_hull_meV_per_atom": 0, "magnetic_order": "none"}, "notes_on_the_results": {"notes": ["Within 1.5 eV of the Fermi level the density of states, per eV and atom and averaged over about 0.1 eV, is highest (0.51) at the upper end of that range. Within 1.5 eV of the Fermi level it is lowest (0.015) at the lower end of that range."]}, "run_times": {"this_property": ["Our DFT code, r²SCAN single point with density of states (12 atoms, 448 k-points, 2,925-point k-mesh for the density of states): 38 s on 16 vCPUs (AMD EPYC)."]}}